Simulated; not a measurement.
{"film": "organosilicate glass (SiCOH) with CH₂ as a quarter of its bridges", "guest": "Fe", "charge": "0", "method": "Plane-wave PAW DFT in our DFT code, at Γ, in fixed periodic cells with one added atom of the guest. Many starts were proposed by a learned potential, and r²SCAN found every structure here, with a cutoff of 330 eV, coarse grids and a held total spin. Energies are single points at those structures, with a free spin and the program's search for lower electronic states, in r²SCAN, r²SCAN+rVV10 and PBEsol at 570 eV, and in HSE06 and DD-PBE0 at 510 eV. (The cutoffs are smooth, and the program's warnings quote their upper ends, 10% higher.) Another method may prefer another site, spin or path than r²SCAN's. DD-PBE0 is PBE0 with 1/ε∞ of exact exchange, here 0.44. A full shell with a wide gap was tested for a magnetic state only in r²SCAN. There is no spin–orbit coupling, and no thermal or zero-point term. A cell's highest filled and lowest empty Kohn–Sham levels are given where they lie at the guest, shifted for its images, which can put them outside the gap.", "cells": "The film is modelled by 5 periodic cells, with no surface, which were chosen from 12 for a low energy and a wide gap. Each was built from chosen groups, with no dangling bond, by Wooten, Winer and Weaire's bond switching on our own rough springs, at a chosen 1.75 g/cm³, so its chemistry is assumed, and a deposited film has more defects. The learned potential PET-MAD-S 1.6 then relaxed each, with or without a brief anneal, and kept whichever of 50 or more local disturbances lowered it, and r²SCAN+rVV10 relaxed it to zero stress. This record uses 3 of them.", "check_against_measurements": "This film and charge haven't been checked. In the method's main check, which it missed, singly charged ions' barriers in SiO₂ and As₂Se₃ were about a quarter too low. Six looser comparisons were from 56% too low to 31% too high, and four disputed or doubtful measurements were missed by factors of 2 to 9.", "known_errors": "Cells' barriers scatter by a median 21% of their mean. A missed chain leaves a barrier too high, and a missed site too low. Searched twice as hard from another seed, 11 barriers under 2.8 eV moved by a mean of 7% (37% at worst). Higher ones are usually too high: 11 moved by a mean of 12% (39% at worst), mostly downwards. The RPA, at r²SCAN's structures, differed from 113 full shells' barriers by a mean of 4%, and VASP's r²SCAN from 14 barriers by 1%. In cells four times as large, 9 barriers at charge +1 moved by a mean of 1.4%, and 3 other saddles weren't found again. Real films have rarer and deeper traps, and other defects, than a few small cells do.", "film_alone": {"atoms_in_a_cell": {"Si": 32, "C": 16, "O": 48, "H": 32}, "density_g_per_cm3": 1.85, "r²SCAN_permittivity_at_Γ_as_a_median_of_three_cells": {"static": 3.51, "optical": 2.25}, "gap_at_Γ_eV": {"r²SCAN": 5.6, "r²SCAN+rVV10": 5.43, "PBEsol": 5.04, "HSE06": 6.34, "DD-PBE0": 8.67}}, "definitions": "A cell's barrier is the highest top on the lowest chain of hops found that takes the guest from its lowest site to a site at least 10 Å away, and counts from the lowest site. The search, in r²SCAN, pulled the guest from the low sites in many directions, ran elastic bands between some of them, converged the saddles that mattered, and relaxed to both sides of each. The other methods were run only at the first site and r²SCAN's one or two highest tops, so they can miss their own highest. It's that atom's own barrier, with no field and no other defect. The charge is the whole cell's, and the barrier has no correction for its images. The film's strain energy is that of its atoms as they stand, with the guest taken away, over the untouched film. Its lasting change compares the last site with the first, each emptied and relaxed. Two of the film's atoms count as bonded up to 0.33 Å over their covalent radii's sum, unless both are Si, Ge, B or P and they share two or more N, O or C neighbours. A bond is listed as broken or made only if their distance also changes by over 0.5 Å, and a metal's contacts with metals, Si or Ge aren't listed.", "this_charge's_mean_energy_over_the_stablest_at_mid-gap_eV": {"r²SCAN": 0.0, "HSE06": 0.0}, "mean_barrier_eV": {"r²SCAN": 2.21, "r²SCAN+rVV10": 2.2, "PBEsol": 2.01, "HSE06": 2.44, "DD-PBE0": 2.78}, "methods_spread_percent_of_r²SCAN's": 35, "methods_agree_on_the_cells'_order": false, "rates": {"about": "log₁₀ of the rate a second of such a move, from each method's mean barrier, with an assumed prefactor of 10¹³ a second, no field, and the film and the charge unchanged. An error of 0.2 eV is 1.5 powers of ten at 400 °C.", "100 °C": {"r²SCAN": -16.8, "r²SCAN+rVV10": -16.7, "PBEsol": -14.1, "HSE06": -20.0, "DD-PBE0": -24.5, "r²SCAN's_slowest_and_fastest_cells": [-22.4, -13.3]}, "400 °C": {"r²SCAN": -3.5, "r²SCAN+rVV10": -3.5, "PBEsol": -2.0, "HSE06": -5.3, "DD-PBE0": -7.8, "r²SCAN's_slowest_and_fastest_cells": [-6.6, -1.6]}}, "by_cell": {"cell 1": {"search": "114 pulls and 8 bands met 94 sites and 17 converged saddles, in 6,934 force calls, of which the last 4,015 gained little or nothing.", "barrier_eV": {"r²SCAN": 2.62, "r²SCAN+rVV10": 2.65, "PBEsol": 2.5, "HSE06": 2.74, "DD-PBE0": 2.85}, "r²SCAN": {"lowest_site": {"film's_bonds_changed": {"broken": {"C–H": 1}}, "neighbours_Å": "H 1.62, C 2.01, O 2.06", "guest's_Bader_charge_e": 1.05, "cell's_moment_μB": 4.0, "guest's_Hirshfeld_moment_μB": 3.62, "highest_filled_level": {"over_the_film's_valence_edge_eV": 2.24, "share_on_the_guest": 0.88}, "lowest_empty_level": {"over_the_film's_valence_edge_eV": 4.09, "share_on_the_guest": 0.71}, "film's_strain_energy_eV": 4.83, "atoms_within_3.6_Å_of_the_guest_xyz": "H -0.23 -1.19 1.07; C -0.17 2.00 0.05; O 1.02 -0.50 -1.71; H 0.68 2.43 -0.51; H 1.58 -1.12 2.20; Si -1.77 2.28 -0.76; H -1.69 -2.49 0.68; O 3.10 -0.06 -0.19; Si -0.21 2.59 1.79; Si 2.64 -0.96 -1.46; O -2.91 1.52 0.14; O 0.52 1.56 2.86; Si 0.31 -0.86 -3.17; O -1.26 -0.63 -3.00; O -1.89 1.80 -2.31"}, "highest_top": {"distance_from_the_lowest_site_Å": 7.0, "film's_bonds_changed_since_then": "none", "neighbours_Å": "H 1.58, O 2.07, H 2.08", "guest's_Bader_charge_e": 0.94, "cell's_moment_μB": 4.0, "guest's_Hirshfeld_moment_μB": 3.47, "lowest_empty_level": {"over_the_film's_valence_edge_eV": 3.1, "share_on_the_guest": 0.55}, "film's_strain_energy_eV": 5.11, "atoms_within_3.6_Å_of_the_guest_xyz": "H 1.13 -0.81 0.76; O -1.21 1.56 0.61; H -0.83 -0.61 -1.81; H 0.91 -1.18 -1.76; C 0.01 -1.05 -2.39; H -1.10 -0.49 2.52; H 0.36 1.97 -2.05; O -3.02 -0.04 -0.19; Si -0.81 1.92 2.24; Si -2.74 1.56 -0.12; O 0.77 2.28 2.18; C -1.14 0.37 3.20; C -0.04 1.85 -3.07"}, "hops": [{"top_eV": 2.55, "neighbours_at_the_top_Å": "H 1.55, O 2.02, O 2.08, O 2.19", "next_site_eV": 1.64, "neighbours_there_Å": "H 1.61, O 2.09, O 2.13, O 2.16", "guest_moves_Å": 5.3, "film's_largest_move_Å": 6.4, "lesser_sites_passed": 1}, {"top_eV": 2.62, "neighbours_at_the_top_Å": "H 1.58, O 2.07, H 2.08", "next_site_eV": 2.25, "neighbours_there_Å": "H 1.59, O 2.10, O 2.18", "guest_moves_Å": 6.4, "film's_largest_move_Å": 3.4, "lesser_sites_passed": 5}], "film's_bonds_changed_at_the_end": "none", "lasting_change_in_the_film_eV": 4.17}}, "cell 2": {"search": "3 paths that a learned potential proposed, 156 pulls (7 of them drawing together atoms of the film that had lost a bond) and 19 bands met 75 sites and 9 converged saddles, in 7,150 force calls, of which the last 3,680 gained little or nothing.", "barrier_eV": {"r²SCAN": 1.95, "r²SCAN+rVV10": 1.94, "PBEsol": 1.73, "HSE06": 2.27, "DD-PBE0": 2.78}, "r²SCAN": {"lowest_site": {"film's_bonds_changed": {"broken": {"C–H": 1}}, "neighbours_Å": "H 1.62, C 2.05, O 2.22, O 2.36", "guest's_Bader_charge_e": 1.09, "cell's_moment_μB": 4.0, "guest's_Hirshfeld_moment_μB": 3.65, "highest_filled_level": {"over_the_film's_valence_edge_eV": 2.58, "share_on_the_guest": 0.92}, "lowest_empty_level": {"over_the_film's_valence_edge_eV": 4.16, "share_on_the_guest": 0.74}, "film's_strain_energy_eV": 4.93, "atoms_within_3.6_Å_of_the_guest_xyz": "H -0.99 -0.48 1.19; C 1.42 -0.58 -1.35; O 0.72 2.04 0.51; O -0.74 1.62 -1.55; H 1.74 0.37 -1.80; Si -0.13 2.86 -0.65; O -1.01 -1.35 -2.50; Si 0.60 -1.59 -2.62; Si 2.84 -1.41 -0.64; H -0.50 -2.43 2.32; Si 2.12 2.28 1.41; O -3.11 -1.44 -0.80; O 2.48 0.97 2.31; O 2.00 -1.60 2.49"}, "highest_top": {"distance_from_the_lowest_site_Å": 9.1, "film's_bonds_changed_since_then": {"made": {"C–H": 1}}, "neighbours_Å": "H 1.56, O 2.20", "guest's_Bader_charge_e": 0.52, "cell's_moment_μB": 4.0, "guest's_Hirshfeld_moment_μB": 3.61, "highest_filled_level": {"over_the_film's_valence_edge_eV": 3.4, "share_on_the_guest": 0.43}, "lowest_empty_level": {"over_the_film's_valence_edge_eV": 5.01, "share_on_the_guest": 0.58}, "film's_strain_energy_eV": 2.06, "atoms_within_3.6_Å_of_the_guest_xyz": "H -1.46 0.49 -0.30; O 0.77 0.06 2.06; C -1.60 1.19 1.09; H -1.32 2.19 0.75; Si -0.64 0.78 2.58; O 2.23 -1.67 0.97; H 2.63 -0.33 -1.58; Si 1.82 -1.15 2.46; O -0.81 -2.71 -1.76"}, "hops": [{"top_eV": 1.93, "neighbours_at_the_top_Å": "H 1.55, O 2.15", "next_site_eV": 1.05, "neighbours_there_Å": "O 2.14", "guest_moves_Å": 1.9, "film's_largest_move_Å": 2.3}, {"top_eV": 1.36, "neighbours_at_the_top_Å": "O 2.09", "next_site_eV": 1.08, "neighbours_there_Å": "O 2.17", "guest_moves_Å": 5.3, "film's_largest_move_Å": 0.1, "lesser_sites_passed": 3}, {"top_eV": 1.95, "neighbours_at_the_top_Å": "H 1.56, O 2.20", "next_site_eV": 0.45, "neighbours_there_Å": "H 1.61, C 2.04, O 2.39", "guest_moves_Å": 6.9, "film's_largest_move_Å": 2.4, "lesser_sites_passed": 3}], "film's_bonds_changed_at_the_end": {"broken": {"C–H": 1}, "made": {"C–H": 1}}, "lasting_change_in_the_film_eV": 0.0}}, "cell 3": {"search": "13 paths that a learned potential proposed, 147 pulls (4 of them drawing together atoms of the film that had lost a bond) and 22 bands met 107 sites and 28 converged saddles, in 9,865 force calls, of which the last 3,980 gained little or nothing.", "barrier_eV": {"r²SCAN": 2.06, "r²SCAN+rVV10": 2.02, "PBEsol": 1.8, "HSE06": 2.3, "DD-PBE0": 2.72}, "r²SCAN": {"lowest_site": {"film's_bonds_changed": {"broken": {"C–H": 1}}, "neighbours_Å": "H 1.63, C 2.00, O 2.07", "guest's_Bader_charge_e": 1.03, "cell's_moment_μB": 4.0, "guest's_Hirshfeld_moment_μB": 3.62, "highest_filled_level": {"over_the_film's_valence_edge_eV": 2.39, "share_on_the_guest": 0.89}, "lowest_empty_level": {"over_the_film's_valence_edge_eV": 4.21, "share_on_the_guest": 0.71}, "film's_strain_energy_eV": 5.04, "atoms_within_3.6_Å_of_the_guest_xyz": "H -1.46 0.35 0.64; C 0.33 -0.85 -1.78; O 1.61 0.50 1.21; H -0.70 -1.20 -1.99; H -0.44 2.32 1.13; O 1.71 -2.13 1.47; Si 2.34 -0.77 2.05; Si 0.77 0.25 -3.18; Si 1.95 2.12 1.59; C 0.37 3.04 1.32; Si 1.45 -2.29 -1.95; O -0.14 1.60 -3.21"}, "highest_top": {"distance_from_the_lowest_site_Å": 0.7, "film's_bonds_changed_since_then": "none", "neighbours_Å": "H 1.55, O 2.22, O 2.52", "guest's_Bader_charge_e": 0.41, "cell's_moment_μB": 4.0, "guest's_Hirshfeld_moment_μB": 3.61, "highest_filled_level": {"over_the_film's_valence_edge_eV": 3.6, "share_on_the_guest": 0.46}, "lowest_empty_level": {"over_the_film's_valence_edge_eV": 4.94, "share_on_the_guest": 0.62}, "film's_strain_energy_eV": 1.97, "atoms_within_3.6_Å_of_the_guest_xyz": "H -0.67 0.37 -1.35; C 0.26 -0.35 -2.17; O 1.76 1.06 0.83; O 1.76 -1.49 1.02; H -0.63 -0.80 -2.63; H -0.35 2.80 0.78; Si 2.45 -0.18 1.69; Si 1.49 -1.74 -2.27; O 1.48 -2.88 -1.10; Si 2.03 2.67 1.23"}, "hops": [{"top_eV": 2.06, "neighbours_at_the_top_Å": "H 1.55, O 2.22, O 2.52", "next_site_eV": 1.13, "neighbours_there_Å": "O 2.18", "guest_moves_Å": 2.7, "film's_largest_move_Å": 2.6}, {"top_eV": 1.88, "neighbours_at_the_top_Å": "H 1.55, O 2.17", "next_site_eV": 0.12, "neighbours_there_Å": "H 1.62, C 2.02, O 2.14", "guest_moves_Å": 2.8, "film's_largest_move_Å": 2.2}, {"top_eV": 1.91, "neighbours_at_the_top_Å": "H 1.56, O 2.21, O 2.46", "next_site_eV": 1.28, "neighbours_there_Å": "O 2.16", "guest_moves_Å": 2.6, "film's_largest_move_Å": 2.1, "lesser_sites_passed": 1}, {"top_eV": 1.69, "neighbours_at_the_top_Å": "none (the nearest is H at 2.42)", "next_site_eV": 1.29, "neighbours_there_Å": "O 2.20", "guest_moves_Å": 4.7, "film's_largest_move_Å": 0.3}], "film's_bonds_changed_at_the_end": {"made": {"C–H": 1}}, "lasting_change_in_the_film_eV": 0.0}}}, "doubts": ["Some of these results are doubtful; see the notes after them."], "notes_on_the_results": {"doubts": ["At the highest top in cell 1, in r²SCAN+rVV10 and HSE06, an electron lies in the film, away from the guest.", "At the highest top in cell 1, the program questions the state or energy in HSE06 and DD-PBE0 (changed_orbitals).", "In cell 1 the guest leaves the film damaged, so a lower way probably exists, which may be a collective one."]}, "run_times": ["further relaxations at one charge, in r²SCAN at the searches' cutoff, in our DFT code, 3 runs (129 atoms): 252 to 279 s each on one H100.", "a stretch of the search for hops, in r²SCAN at the searches' cutoff, in our DFT code, 5 runs (129 atoms): 1,731 to 3,294 s each on one H100.", "single points in r²SCAN, with the search for lower states, in our DFT code, 8 runs (128 to 129 atoms): 252 to 1,375 s each on 8 vCPUs (AMD EPYC 9755).", "single points in r²SCAN, then r²SCAN+rVV10, then PBEsol, with the search for lower states, in our DFT code, 9 runs (129 atoms): 231 to 685 s each on 8 vCPUs (AMD EPYC 9755).", "single points in HSE06, then DD-PBE0, with the search for lower states, in our DFT code, 9 runs (129 atoms): 46 to 69 s each on one H100.", "relaxations of the film with the guest taken out, in r²SCAN at the searches' cutoff, in our DFT code, 3 runs (128 atoms): 231 to 615 s each on 4 vCPUs (AMD EPYC 9755).", "searches for saddles and their ends with a learned potential, and not DFT, 4 runs (129 atoms): 656 to 768 s each on one shared H100.", "saddles from proposed paths, in r²SCAN at the searches' cutoff, in our DFT code, 2 runs (129 atoms): 225 to 1,297 s each on one H100.", "bands that could complete a lower chain, in r²SCAN at the searches' cutoff, in our DFT code (129 atoms): 128 s on one H100."]}